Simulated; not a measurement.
{"formula": "Sr4RhTaO8", "space_group": "Cmmm", "property": "Seebeck coefficient against doping and temperature", "of": {"carriers": "electrons"}, "method": {"name": "Boltzmann equation at a constant relaxation time, on HSE06's bands with spin–orbit coupling, as our own script fitted them to its levels and r²SCAN's", "program": "The DFT code and BoltzTraP2 26.3.1", "known_error": "In our only tests with gaps over 1 eV in r²SCAN, on three oxides and TiCoSb, whose gaps reach 2.2 eV, it fell short of all 14 measured coefficients, typically by a third."}, "notes": ["BoltzTraP2 interpolated the bands from 216 k-points that symmetry leaves distinct, and misses further points near the edges by about 1 meV.", "Each mass is that of one parabolic band with as many electrons and the same conductivity or Seebeck coefficient.", "While one sign of carrier conducts, the coefficient depends on how the relaxation time changes with energy, and not on its length. The second set of values has scattering in proportion to the density of states, which in doped crystals missed measurements by more, nearly always falling short, and sometimes had the wrong sign.", "The highest power factor is sought among the dopings of 10¹⁷ to 10²¹ per cm³ that give the coefficient the carriers' own sign, and leave the Fermi level within 0.5 eV of the gap.", "Doping only moves the Fermi level in the static crystal's bands, which is crude at 10²¹ per cm³. Phonon drag and polarons are left out, and whether the crystal can be so doped or so heated isn't calculated.", "The remaining notes are on the crystal's structure and ground state.", "In our tests on compounds of Rh, Ir, Pd, Pt or Au with oxygen or a halogen, the gap in r²SCAN was typically 30 to 50% narrower than HSE06's, which may itself be too wide."], "caution": "Some of these results are doubtful; see the notes after them.", "values": {"net_doping_per_cm3": [1e+18, 1e+19, 1e+20, 1e+21], "seebeck_coefficient_microvolt_per_K": {"300 K": [-511, -313, -119, -24], "600 K": [-571, -373, -176, -55], "900 K": [-613, -415, -220, -86]}, "seebeck_coefficient_with_scattering_by_density_of_states_microvolt_per_K": {"300 K": [-502, -305, -112, 31], "600 K": [-556, -358, -158, 26], "900 K": [-584, -386, -186, 5]}, "seebeck_coefficient_by_axis_microvolt_per_K": {"a": {"300 K": [-511, -313, -119, -23], "600 K": [-571, -373, -176, -55], "900 K": [-613, -415, -219, -85]}, "b": {"300 K": [-454, -257, -75, -169], "600 K": [-736, -561, -454, -304], "900 K": [-1065, -873, -672, -382]}, "c": {"300 K": [-511, -313, -119, -23], "600 K": [-571, -373, -176, -54], "900 K": [-613, -415, -219, -85]}}, "conductivity_over_relaxation_time_1e18_per_ohm_m_s": {"300 K": [0.059, 0.59, 5.7, 34], "600 K": [0.055, 0.55, 5.3, 34], "900 K": [0.05, 0.5, 4.8, 32]}, "conductivity_over_relaxation_time_by_axis_1e18_per_ohm_m_s": {"a": {"300 K": [0.089, 0.89, 8.6, 51], "600 K": [0.083, 0.83, 8.0, 50], "900 K": [0.075, 0.75, 7.2, 48]}, "b": {"300 K": [1.2e-05, 0.00011, 0.00071, 0.093], "600 K": [1.1e-05, 0.00011, 0.0012, 0.17], "900 K": [5.3e-05, 0.00055, 0.0067, 0.33]}, "c": {"300 K": [0.089, 0.88, 8.6, 51], "600 K": [0.083, 0.82, 8.0, 50], "900 K": [0.075, 0.74, 7.2, 48]}}, "fermi_level_above_the_conduction_band_bottom_eV": {"300 K": [-0.1, -0.04, 0.04, 0.36], "600 K": [-0.24, -0.12, 0.02, 0.33], "900 K": [-0.4, -0.22, -0.02, 0.29]}, "conductivity_mass_in_electron_masses": {"300 K": [0.48, 0.48, 0.49, 0.83], "600 K": [0.51, 0.51, 0.53, 0.84], "900 K": [0.56, 0.57, 0.59, 0.88]}, "seebeck_mass_in_electron_masses": {"300 K": [1.1, 1.1, 0.96, 0.78], "600 K": [0.91, 0.91, 0.84, 0.93], "900 K": [0.84, 0.84, 0.81, 1.0]}, "highest_power_factor_over_relaxation_time_1e10_W_per_m_K2_s": {"300 K": 9.0, "600 K": 17, "900 K": 25}, "doping_at_that_power_factor_per_cm3": {"300 K": 5e+19, "600 K": 1e+20, "900 K": 2e+20}, "seebeck_coefficient_at_that_power_factor_microvolt_per_K": {"300 K": -169, "600 K": -173, "900 K": -168}, "gap_of_these_bands_eV": 3.51}, "structure": {"cell": {"a": 5.574, "b": 12.697, "c": 5.568}, "sites": [["Sr", "4i", 0, 0.3524, 0], ["Sr", "4j", 0, 0.1453, 0.5], ["Rh", "2a", 0, 0, 0], ["Ta", "2c", 0.5, 0, 0.5], ["O", "4i", 0, 0.1642, 0], ["O", "4j", 0, 0.34, 0.5], ["O", "8o", 0.2529, 0, 0.2539]], "relaxed_in": "r²SCAN", "starting_structure": "a guess, made by putting other elements into another crystal's structure, and relaxing or resizing it with learned potentials"}, "ground_state": {"method": "r²SCAN", "program": "dft", "energy_above_hull_meV_per_atom": 0, "magnetic_order": "none"}, "notes_on_the_results": {"notes": ["The bands are r²SCAN's, corrected by a fit to HSE06's own levels at 38 k-points. Near the edges the fit misses a point that is left out of it by about 5 meV, on average.", "The bands have a gap of 3.51 eV, against a gap of 1.92 eV in r²SCAN with spin–orbit coupling.", "Within 0.3 eV of their bottom, the conduction bands have minima at the zone-boundary point k = (0, 1, 0) (one valley). Here k is in the reciprocal axes of the conventional cell. Valleys with a barrier of under 15 meV between them count as one.", "The values without an axis are for grains of all orientations side by side. It can conduct under 5% as well along b as it does at best, so the coefficient there is of little use."]}, "run_times": {"this_property": ["r²SCAN+SOC single point with band energies, 7 runs (14 atoms, 48 k-points): from 10 s (bands at 11 k-points) to 36 s (bands at 99 k-points) on 16 vCPUs (AMD EPYC), summing to 2.4 min.", "Gaussian-process model of a hybrid's correction to the bands, 3 runs: 1 s each on 4 vCPUs (AMD EPYC), summing to 3 s.", "HSE06+SOC single point with band energies, 2 runs (14 atoms, 3×3×3 k-mesh, light settings): 51 s (bands at 12 k-points) and 79 s (bands at 18 k-points) on 16 vCPUs (AMD EPYC).", "BoltzTraP2, band interpolation and Boltzmann transport (14 atoms, 6 bands, 216 irreducible k-points): 4 s on 4 vCPUs (AMD EPYC).", "BoltzTraP2, band interpolation and search for valleys (14 atoms, 6 bands, 216 irreducible k-points): 2 s on 4 vCPUs (AMD EPYC).", "Together these used 73 vCPU-minutes."]}}